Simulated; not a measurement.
{"material": "amorphous Sb₂₄Te₄₄Se₃₂", "nominal_atomic_percent": {"Sb": 24.0, "Se": 32.0, "Te": 44.0}, "how_its_cells_were_made": "A learned potential (a NEP) cooled 6 melts of about 100 atoms (starting temperature 1200 K) at 0.7 to 2.1 K/ps, under 0.3 GPa, and another, PET-MAD, annealed them. VASP, in r²SCAN+rVV10 without spin, then relaxed each glass's atoms and volume at 0 K. The melts were cooled under a load, which was chosen to bring six trial glasses near their measured densities. So fast a quench leaves more disorder than a real glass has, and the composition may really crystallise or unmix.", "cell": "Number 5 of 6. One cell's values scatter about the glass's.", "atoms_in_the_cell": {"Sb": 24, "Se": 32, "Te": 44}, "structure": {"method": "A learned potential's quench, last relaxed in r²SCAN+rVV10 by our DFT code.", "cubic_cell_side_angstrom": 14.928, "positions_angstrom": {"Sb": [[14.42, 10.01, 4.33], [1.41, 9.45, 0.9], [7.86, 5.47, 13.26], [13.33, 13.94, 13.54], [11.26, 0.68, 5.2], [13.5, 7.03, 14.19], [1.44, 1.44, 11.77], [2.3, 6.58, 13.22], [2.34, 1.27, 4.28], [5.53, 9.89, 3.03], [0.82, 4.93, 2.13], [5.61, 10.42, 7.16], [2.47, 12.49, 5.05], [4.49, 3.9, 2.64], [7.43, 3.45, 9.69], [4.8, 8.05, 11.13], [5.8, 11.88, 10.85], [12.76, 1.11, 1.61], [4.43, 1.15, 14.5], [8.06, 7.61, 4.68], [8.18, 12.82, 5.58], [7.91, 14.91, 8.4], [7.76, 0.47, 2.22], [1.29, 1.67, 8.02]], "Se": [[0.66, 3.28, 10.14], [2.2, 14.87, 9.77], [3.62, 2.68, 12.48], [5.69, 11.95, 4.9], [4.88, 1.85, 4.25], [0.01, 12.04, 6.0], [14.51, 7.7, 1.71], [13.78, 3.95, 3.67], [3.09, 9.71, 7.17], [2.41, 2.65, 1.58], [6.73, 9.55, 10.09], [4.77, 9.31, 13.49], [1.92, 9.74, 3.61], [5.38, 7.98, 4.77], [2.91, 14.69, 6.44], [1.96, 13.92, 2.93], [11.57, 13.95, 0.58], [14.69, 0.88, 14.84], [7.45, 5.05, 3.43], [13.82, 0.53, 7.8], [9.37, 2.14, 8.57], [12.21, 6.84, 11.23], [6.46, 0.15, 13.03], [5.37, 12.71, 8.4], [5.75, 5.73, 11.63], [7.34, 0.31, 5.81], [8.06, 9.64, 2.85], [0.61, 8.6, 13.16], [5.56, 13.98, 1.93], [14.61, 7.95, 5.97], [8.51, 3.3, 12.04], [8.99, 9.56, 6.5]], "Te": [[12.19, 10.01, 0.27], [11.75, 0.59, 11.7], [13.64, 12.74, 9.79], [0.24, 4.75, 13.62], [9.39, 7.7, 12.31], [6.28, 3.02, 0.55], [10.37, 2.53, 3.23], [8.54, 11.83, 14.76], [7.02, 6.73, 7.65], [5.91, 7.77, 0.25], [0.11, 4.19, 5.93], [11.34, 12.97, 7.99], [10.75, 5.94, 6.19], [2.66, 12.81, 0.06], [1.34, 11.22, 8.38], [12.45, 8.21, 7.31], [5.65, 12.1, 0.14], [8.73, 8.77, 14.84], [9.52, 13.24, 3.17], [2.25, 5.55, 4.5], [11.1, 7.53, 3.36], [5.66, 1.15, 9.63], [9.42, 5.99, 8.8], [11.3, 11.2, 12.82], [12.55, 2.63, 7.06], [3.21, 6.72, 1.01], [2.72, 10.63, 10.98], [2.05, 12.96, 12.32], [10.54, 3.7, 14.52], [13.1, 10.28, 10.82], [8.7, 3.74, 5.18], [11.06, 9.82, 5.01], [13.63, 6.13, 9.26], [12.12, 5.15, 1.35], [9.62, 11.27, 9.2], [8.55, 12.94, 11.14], [1.14, 7.31, 9.96], [12.3, 3.14, 12.37], [5.61, 4.44, 6.79], [13.64, 14.8, 3.98], [8.62, 14.83, 14.43], [2.83, 6.39, 8.04], [14.34, 11.59, 1.06], [3.78, 3.81, 8.81]]}}, "density": {"method": "The volume that VASP's r²SCAN+rVV10 gave after the learned potential's quench.", "known_error": "It was about 4% under the measured density in 32 chalcogenide glasses and films.", "g_per_cm3": 5.52}, "thermal_conductivity": {"method": "Calculated by the harmonic theory of Allen and Feldman, in r²SCAN+rVV10 without spin, by our plane-wave PAW DFT code. That relaxed the cell's atoms again at its volume, to 0.003 eV/Å, and found its force constants by perturbation theory, at 300 eV and Γ. They were interpolated to 4×4×4 wavevectors. The long-ranged forces of the Born charges are left out in this cell, where the filled and empty levels at that k-point, which may be a defect's, lie within 0.5 eV, and the levels there are smeared by 0.05 eV. A mode's diffusivity sums its couplings to the others by the heat flux, and we gave that sum's delta function a Gaussian's standard deviation of 0.28 meV, which is four spacings of the lower half of the modes. The modes have Bose–Einstein statistics, and the structure is frozen at every temperature. Anharmonicity, the long free paths of sound waves, any electrons' heat and a film's interfaces are left out.", "known_error": "It usually reads low, and it failed its check on changes. For about 35 chalcogenide glasses and films at room temperature, it gave a median of about 0.75 of the measured value, and 0.6 to 1.15 for eight in ten. Most bulk selenides read about 0.7, as did Ge₂Sb₂Te₅, the best-measured film, while one laboratory's films and two Te-rich glasses mostly read high. It followed the changes among bulk Ge–Ga–Se glasses, but among like tellurides it did worse than assuming none. Other temperatures are unchecked, and many such glasses soften or crystallise below 600 K.", "at_300_k_w_per_m_k": 0.146, "along_x_y_and_z_at_300_k_w_per_m_k": [0.145, 0.145, 0.147], "by_temperature_w_per_m_k": {"100 K": 0.137, "150 K": 0.142, "200 K": 0.144, "250 K": 0.145, "300 K": 0.146, "400 K": 0.146, "500 K": 0.146, "600 K": 0.147}}, "notes_on_the_results": {"remarks": ["1 of the 6 melts showed Bragg peaks at first, and ended amorphous only when cooled again, faster."]}, "run_times": ["r²SCAN+rVV10 relaxation, perturbation theory and Allen–Feldman sums in our DFT code (100 atoms): 3,030 s on 16 vCPUs (AMD EPYC)."]}